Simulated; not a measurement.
{"formula": "ScRh4CuGa2", "space_group": "P4/mmm", "property": "plasma frequency and Fermi velocity", "method": {"name": "r²SCAN", "program": "The DFT code and BoltzTraP2 26.3.1", "known_error": "In our tests on 28 metals, its plasma frequencies missed the measured ones by 13% in the median and were mostly too high, most of all in the magnets Fe and FeSn, at 1.7 and 2.6 times the measured."}, "notes": ["BoltzTraP2 interpolated the bands from 180 irreducible k-points. The sums over the Fermi surface are at 300 K, without spin–orbit coupling. The plasma frequency is Drude's, unscreened. All electrons are taken to have one mean free path λ, which isn't calculated. Correlations that make electrons heavier are left out."], "structure": {"cell": {"a": 4.279, "c": 6.064}, "sites": [["Sc", "1a", 0, 0, 0], ["Rh", "4i", 0, 0.5, 0.2611], ["Cu", "1d", 0.5, 0.5, 0.5], ["Ga", "1b", 0, 0, 0.5], ["Ga", "1c", 0.5, 0.5, 0]], "relaxed_in": "r²SCAN", "starting_structure": "a calculated one from the Open Quantum Materials Database"}, "values": {"plasma_frequency_eV": 3.93, "rms_fermi_velocity_1e5_m_per_s": 4.77, "resistivity_times_mean_free_path_1e-16_ohm_m2": 16.2, "lowest_plasma_frequency_eV": 3.55, "highest_plasma_frequency_eV": 4.11, "resistivity_times_mean_free_path_along_best_axis_1e-16_ohm_m2": 15.2, "resistivity_times_mean_free_path_along_worst_axis_1e-16_ohm_m2": 18.9}, "ground_state": {"method": "r²SCAN", "program": "dft", "energy_above_hull_meV_per_atom": 0, "magnetic_order": "none"}, "notes_on_the_results": {"notes": ["The plasma frequency is 4.11 eV in the ab plane and 3.55 along c, with a root mean square of 3.93. On their own k-mesh, these sums have 0.36 states per eV and atom at the Fermi level.", "The resistivity times λ is 15.2 × 10⁻¹⁶ Ω m² in the ab plane and 18.9 along c, with a harmonic mean of 16.2."]}, "run_times": {"this_property": ["r²SCAN single point with band energies, 2 runs (8 atoms, 392 k-points): 13 s (bands at 75 k-points) and 14 s (bands at 180 k-points) on 4 vCPUs (AMD EPYC).", "r²SCAN single point with band energies (8 atoms, 392 k-points, bands at 320 k-points): 12 s on 16 vCPUs (AMD EPYC).", "BoltzTraP2, band interpolation and Boltzmann transport, 2 runs (8 atoms, 7 bands): 9 s (180 irreducible k-points) and 15 s (75 irreducible k-points) on 4 vCPUs (Intel Xeon).", "Together these used 6.6 vCPU-minutes."]}}